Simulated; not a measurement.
{"formula": "CaZrO3", "space_group": "Pm-3m", "property": "relaxed structure and ground state", "method": {"name": "BLYP", "program": "dft", "in_general": "The crystal is relaxed with density functional theory in a plane-wave PAW code, using BLYP, a GGA functional, with spin. DFT starts from a learned potential's guess (PET-MAD or PET-OMat) where that lies near the starting structure, and from the starting structure too where the guess goes far. A few collinear magnetic orders are tried wherever a moment survives, and the relaxation keeps the starting symmetry unless such an order lowers it. All this is at 0 K, for perfectly ordered crystals, without zero-point energy, spin–orbit coupling, a Hubbard U or long-range dispersion forces."}, "structure": {"cell": {"a": 4.168}, "sites": [["Ca", "1a", 0, 0, 0], ["Zr", "1b", 0.5, 0.5, 0.5], ["O", "3c", 0, 0.5, 0.5]], "relaxed_in": "BLYP", "starting_structure": "a calculated one from the Materials Project", "before_relaxation": {"space_group": "Pm-3m", "cell": {"a": 4.137}, "sites": [["Ca", "1a", 0, 0, 0], ["Zr", "1b", 0.5, 0.5, 0.5], ["O", "3c", 0, 0.5, 0.5]]}}, "values": {"volume_Å3_per_atom": 14.48, "density_g_per_cm3": 4.11, "formation_energy_eV_per_atom": -3.285, "band_gap_eV": 3.31, "least_direct_gap_eV": 3.68, "magnetic_order": "none"}, "notes_on_the_results": {"notes": ["Relaxed CaZrO₃: space group Pm-3m, 5 atoms in the primitive cell, 14.48 Å³ per atom, 4.11 g/cm³", "Neighbours: Ca has 12 O at 2.95 Å [CaO₁₂ cuboctahedron]. Zr has 6 O at 2.08 Å [ZrO₆ octahedron]. O has 2 Zr at 2.08 Å (180° apart) and 4 Ca at 2.95 Å. The shortest Ca–Zr distance is 3.61 Å.", "Formation energy: −3.285 eV per atom, from fcc Ca (space group Fm-3m), hcp Zr (space group P6_3/mmc) and O₂ molecules.", "Magnetism: no moments survive from a start with parallel spins.", "Band gap (BLYP): 3.31 eV, indirect, from R to Γ. The least direct gap is 3.68 eV, at Γ."], "on_the_method": {"caveats": ["At room temperature the crystal is orthorhombic, so a measurement may be of that form and not of this one."]}}, "run_times": {"this_calculation": ["The learned potential PET-MAD, first guess at the structure, which DFT may not use (5 atoms): 21 s on 4 vCPUs (AMD EPYC).", "BLYP single point, 2 runs (5 atoms): 6 s (500 k-points) and 7 s (128 k-points, spin-polarised) on 4 vCPUs (Intel Xeon).", "BLYP relaxation (5 atoms, 128 k-points, 5 steps): 11 s on 4 vCPUs (Intel Xeon).", "BLYP single point with band energies, 2 runs (5 atoms, 128 k-points): 5 s (bands at 4 k-points) and 6 s (bands at 49 k-points) on 4 vCPUs (Intel Xeon).", "Together these used 3.7 vCPU-minutes."]}}